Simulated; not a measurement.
{"formula": "Rb4CeDy3S8", "space_group": "R-3m", "property": "refractive index and optical absorption", "method": {"name": "r²SCAN+rVV10 by independent particles, moved to HSE06's gap, without excitons, local fields, phonons or spin–orbit coupling", "program": "our DFT code", "known_error": "We have no test on magnets or with 4f electrons held in the core, and in our tests on 54 other crystals with direct gaps over 1.2 eV, it missed the refractive index measured below the gap by 3% on average."}, "notes": ["Spin–orbit coupling, which is left out, splits a partly filled f shell, and may change the gap and this spectrum markedly.", "The onsets share the error of HSE06's gap. We have no test on such magnets, and in our tests on 44 magnetic insulators of 3d metals HSE06 missed the measured gap by 0.7 eV on average.", "The remaining notes are on the crystal's structure and ground state.", "Dy is calculated as trivalent, with its 4f electrons held in the core, so their moment and levels are left out. Its PAW file is pslibrary's, regenerated with an added f projector that was set by agreement with VASP.", "r²SCAN leaves the 4f electron of trivalent Ce at the Fermi level, which can make an insulator a metal. A partly filled 4f shell has several states in r²SCAN, and a calculation can end in one that is up to 0.1 eV per atom above the lowest.", "Beside the open 4f shell of trivalent Ce, Eu or Yb, the gap in r²SCAN+rVV10 usually opens at the 4f levels, and was 4 to 8 times too narrow in our tests on five oxides.", "r²SCAN+rVV10 can choose the wrong magnetic order, or give one to a crystal that really has none."], "caution": "Some of these results are doubtful; see the notes after them.", "values": {"refractive_index_at_long_wavelengths": 2.0, "electronic_permittivity": 4.0, "refractive_index_at_589_nm": 2.05, "refractive_index_at_589_nm_by_polarisation": {"across c": 2.08, "along c": 1.99}, "birefringence_at_long_wavelengths": 0.075, "birefringence_at_589_nm": 0.086, "abbe_number": 26, "onset_of_direct_absorption_at_1_per_μm_eV": 5.24, "onset_above_band_gap_eV": 2.42, "onset_of_direct_absorption_at_10_per_μm_eV": 5.44, "direct_absorption_at_589_nm_per_μm": 0, "efficiency_of_an_ideal_solar_cell_0.5_μm_thick_by_direct_absorption_percent": 2.7}, "structure": {"cell": {"a": 8.176, "c": 22.825}, "sites": [["Rb", "3a", 0, 0, 0], ["Rb", "9e", 0.5, 0, 0], ["Ce", "3b", 0, 0, 0.5], ["Dy", "9d", 0.5, 0, 0.5], ["S", "6c", 0, 0, 0.231], ["S", "18h", 0.1621, 0.8379, 0.1015]], "relaxed_in": "r²SCAN+rVV10", "starting_structure": "a calculated one from the Alexandria database"}, "ground_state": {"method": "r²SCAN+rVV10", "program": "our DFT code", "energy_above_hull_meV_per_atom": 6, "magnetic_order_without_the_4f_moments_of_Dy": "ferromagnetic", "kind_of_order_is_decided_in_this_method": false}, "notes_on_the_results": {"notes": ["Every transition is moved up by 2.16 eV, which makes the least direct gap 2.82 eV, as in HSE06. That is also its band gap. The calculated cell is nearly 4 copies of a smaller one, whose bands it folds together, so the least direct gap here may be an indirect gap of that smaller cell.", "The transition across r²SCAN+rVV10's least direct gap, at Γ in this cell's folded zone, is weak: its Kane energy 2|p|²/m is 0.03 eV, as a mean over polarisations (0.05 across c and 0.01 along c). That is summed over the 3 transitions within about 0.03 eV of the lowest. The first transition at that point whose mean Kane energy is 1 eV or more lies 2.43 eV higher.", "Direct absorption that is under 1 per μm, but can still matter in a thick piece, begins at the least direct gap of 2.82 eV.", "Some polarisation reaches 1 per μm at 3.15 eV, but from 3.22 to 5.22 eV none does, and only at 5.24 eV do they all. By axis, it is first reached at 3.15 eV across c and 5.22 eV along c. In between, the strongest absorption falls back to 0.20 per μm, at 4.84 eV.", "Up to 10 eV, the mean ε₂, smoothed by 0.1 eV, has peaks of 5.7 at 6.2 eV and 7.1 at 8.8 eV.", "Sunlight (AM1.5G) offers 3.0 mA/cm² above the band gap of 2.82 eV, of which a film 500 nm thick on a mirror, with no reflection at its front, absorbs 1.2. With only the radiative loss of a perfect absorber with that gap, a film's efficiency would be 2.7%. That is as uncertain as the absorption near the edge.", "The shift exceeds the gap that it corrects, so the strength of the absorption near the edge is uncertain. Where that absorption is strong, the index is uncertain too, even at long wavelengths. In a magnet one shift for all transitions is crude, and those within an ion's own shell, which colour many such crystals, are missing. The 4f electrons of Dy are held in the core, so every transition from or to them is missing, and the real crystal can absorb light below these onsets. r²SCAN+rVV10 misplaces the f levels of Ce, so the transitions from or to them are unreliable.", "A weaker band lies below the main absorption, and the onset at 1 per μm may be either's.", "The remaining notes are on the crystal's structure and ground state.", "The magnetic order is undecided, since the lowest states are too close to rank with confidence."]}, "run_times": {"this_property": ["Our DFT code, HSE06 single point with band energies (16 atoms, 16 k-points, bands at 3 k-points, spin-polarised): 4.6 min on 16 vCPUs (Intel Xeon).", "Our DFT code, r²SCAN+rVV10 single point with independent-particle optics, 2 runs (16 atoms, 128 k-points, spin-polarised): 59 s (1 k-point for the optics, 52 empty bands) and 3.1 min (106 empty bands, k·p interpolation between the k-points) on 16 vCPUs.", "Together these used 2.3 vCPU-hours."]}}